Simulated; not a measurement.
{"formula": "La3PtIn", "space_group": "C2/m", "property": "electric field gradients and quadrupole couplings", "method": {"name": "r²SCAN", "program": "dft", "known_error": "These runs use's own PAW data, which differ from the ground state's."}, "notes": ["The gradients are for atoms at rest. Vzz is the tensor's principal value of largest size. A coupling is the size of eQVzz/h, for the isotope's tabulated quadrupole moment Q (Stone, IAEA, INDC(NDS)-0833, 2021). A site's number counts its element's sites in the structure's order.", "Spin–orbit coupling is left out, which can move the gradients at and beside Pt and In. In our tests it moved some heavy elements' by next to nothing, and Bi's in Bi₂Se₃ by over half.", "At La1, La2, La3 and In, a coarser mesh of k-points may change the gradient by up to a quarter, or by 0.04 × 10²¹ V/m² where it is small.", "We haven't compared a gradient at Pt with measurement, so the known error doesn't cover it."], "structure": {"cell": {"a": 12.726, "b": 5.852, "c": 9.493, "beta": 113.7}, "sites": [["La", "4i", 0.109, 0, 0.2386], ["La", "4i", 0.1599, 0, 0.633], ["La", "4i", 0.3753, 0, 0.1037], ["Pt", "4i", 0.1321, 0, 0.9334], ["In", "4i", 0.3988, 0, 0.546]], "relaxed_in": "r²SCAN", "starting_structure": "a calculated one from the Alexandria database"}, "values": {"sites": {"La1": {"Vzz_1e21_V_per_m2": 3.15, "asymmetry": 0.48, "isotope": "139La", "quadrupole_coupling_size_MHz": 15.7, "highest_NQR_line_MHz": 3.28}, "La2": {"Vzz_1e21_V_per_m2": 9.44, "asymmetry": 0.36, "isotope": "139La", "quadrupole_coupling_size_MHz": 47.0, "highest_NQR_line_MHz": 9.93}, "La3": {"Vzz_1e21_V_per_m2": 8.08, "asymmetry": 0.14, "isotope": "139La", "quadrupole_coupling_size_MHz": 40.2, "highest_NQR_line_MHz": 8.6}, "Pt": {"Vzz_1e21_V_per_m2": -30.9, "asymmetry": 0.7, "Vzz_axis": "towards a neighbouring La"}, "In": {"Vzz_1e21_V_per_m2": 6.98, "asymmetry": 0.07, "isotope": "115In", "quadrupole_coupling_size_MHz": 130, "highest_NQR_line_MHz": 21.7}}}, "ground_state": {"method": "r²SCAN", "program": "dft", "energy_above_hull_meV_per_atom": 70, "magnetic_order": "none"}, "notes_on_the_results": {"notes": ["By Löwdin's projections in the DFT code, Pt's d orbitals hold 8.92 electrons, and dxy + dx²−y² − (dxz + dyz)/2 − dz² is −0.01, with z along the axis of Vzz. These counts move charge from anions to cations, so they compare only between sites with like neighbours, and to about 0.03 electron. A positive imbalance makes Vzz more positive, but uneven p orbitals, which aren't counted, often outweigh it.", "The gradient at Pt is what is left of large parts that cancel."]}, "run_times": {"this_property": ["r²SCAN single point with electric field gradients (10 atoms, 1,323 k-points): 50 s on 16 vCPUs (Intel Xeon).", "r²SCAN single point with electric field gradients on a coarser k-mesh as a check (10 atoms, 675 k-points): 2.2 min on 4 vCPUs (Intel Xeon).", "r²SCAN single point (10 atoms, 288 k-points): 17 s on 16 vCPUs (Intel Xeon).", "Together these used 27 vCPU-minutes."]}}